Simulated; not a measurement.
{"formula": "Mn3Co", "space_group": "Immm", "property": "plasma frequency and Fermi velocity", "method": {"name": "r²SCAN", "program": "The DFT code and BoltzTraP2 26.3.1", "known_error": "In our tests on 28 metals, its plasma frequencies missed the measured ones by 13% in the median and were mostly too high, most of all in the magnets Fe and FeSn, at 1.7 and 2.6 times the measured."}, "notes": ["BoltzTraP2 interpolated the bands from 336 irreducible k-points. The sums over the Fermi surface are at 300 K, without spin–orbit coupling. The plasma frequency is Drude's, unscreened. All electrons are taken to have one mean free path λ, which isn't calculated. Correlations that make electrons heavier are left out.", "These are the figures of the magnetic order that is given, and can change much with that order.", "The remaining notes are on the crystal's structure and ground state.", "r²SCAN puts the magnetic metals Cr, Fe and Co too low in energy beside many of their compounds, so one that has been made can seem unstable, most of all where that element is among its competing phases.", "r²SCAN can give a metal moments that are too large, or that the real one lacks, and can choose the wrong order.", "r²SCAN's large moments on Mn made several metals' volumes over 5% too large in our tests."], "caution": "The crystal's structure or ground state is in some doubt; see the notes after the results.", "structure": {"cell": {"a": 3.097, "b": 4.117, "c": 8.113}, "sites": [["Mn", "2a", 0, 0, 0], ["Mn", "4j", 0.5, 0, 0.2535], ["Co", "2c", 0.5, 0.5, 0]], "relaxed_in": "r²SCAN", "starting_structure": "a calculated one from the Open Quantum Materials Database"}, "values": {"plasma_frequency_eV": 3.08, "rms_fermi_velocity_1e5_m_per_s": 3.01, "resistivity_times_mean_free_path_1e-16_ohm_m2": 18.0, "lowest_plasma_frequency_eV": 2.7, "highest_plasma_frequency_eV": 3.54, "resistivity_times_mean_free_path_along_best_axis_1e-16_ohm_m2": 16.4, "resistivity_times_mean_free_path_along_worst_axis_1e-16_ohm_m2": 20.1}, "ground_state": {"method": "r²SCAN", "program": "dft", "energy_above_hull_meV_per_atom": 46, "magnetic_order": "antiferromagnetic", "kind_of_order_is_decided_in_this_method": false}, "notes_on_the_results": {"notes": ["The plasma frequency is 3.54 eV along a, 2.95 along c and 2.70 along b, with a root mean square of 3.08. On their own k-mesh, these sums have 0.52 states per eV and atom at the Fermi level.", "The resistivity times λ is 16.4 × 10⁻¹⁶ Ω m² along c, 18.0 along a and 20.1 along b, with a harmonic mean of 18.0.", "The remaining notes are on the crystal's structure and ground state.", "The crystal's relaxation began in space group Fm-3m with 4 atoms in the primitive cell, and didn't keep that symmetry.", "The magnetic order is undecided, since the runs disagree on how the lowest states rank.", "Against the structure on which the magnetic orders were first compared, the lowest one's relaxation strains the crystal by up to 36.3%."]}, "run_times": {"this_property": ["r²SCAN single point with band energies, 3 runs (8 atoms, 864 k-points, spin-polarised): from 17 s (bands at 138 k-points) to 47 s (bands at 320 k-points) on 16 vCPUs (Intel Xeon), summing to 85 s.", "BoltzTraP2, band interpolation and Boltzmann transport, 2 runs (8 atoms, 10 bands): 5 s (138 irreducible k-points) and 5 s (336 irreducible k-points) on 4 vCPUs (Intel Xeon).", "Together these used 23 vCPU-minutes."]}}